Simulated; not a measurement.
{"formula": "Sc2Rh4GaGe", "space_group": "P4/mmm", "property": "optical response and colour of a metal", "method": {"name": "r²SCAN", "program": "dft", "known_error": "In our tests on 21 metals, its reflectance near 633 nm missed the measured one by 4 percentage points in the median, but by 19 to 28 in copper, TiN and AuAl₂, and in an earlier test by 38 in VN."}, "notes": ["The spectrum is that of independent particles, without local fields or spin–orbit coupling. The free electrons' damping isn't calculated, but taken as 0.1 eV. The transitions between bands are smeared by 0.1 eV, and their lifetimes, which would smooth peaks and dips, are left out.", "A reflectance is a flat surface's at normal incidence, and the colour is that of its mirror reflection in daylight. They and ε are means over polarisations. The film is free-standing and has that mean ε, and the sunlight is AM1.5G. The sphere is far smaller than the wavelength, and a value for a range is a mean over photon energy. The dip is the lowest clear local minimum from 390 to 750 nm, and its place is only rough.", "The lowest plasmon is taken as the first energy at which ε₁ rises through zero with an ε₂ under 2, or under 5 if that zero is sharp. The strongest peak of energy loss can lie far higher. Over 8 eV ε₁ often grazes zero, so the plasmon can be many eV wide, and another zero could have counted. Its energy hasn't been tested against measurement."], "structure": {"cell": {"a": 4.397, "c": 6.129}, "sites": [["Sc", "1a", 0, 0, 0], ["Sc", "1d", 0.5, 0.5, 0.5], ["Rh", "4i", 0, 0.5, 0.2491], ["Ga", "1b", 0, 0, 0.5], ["Ge", "1c", 0.5, 0.5, 0]], "relaxed_in": "r²SCAN", "starting_structure": "a guess, made by putting other elements into another crystal's structure, and relaxing or resizing it with learned potentials"}, "values": {"unscreened_plasma_energy_of_free_electrons_eV": 3.61, "least_unscreened_plasma_energy_over_polarisations_eV": 2.84, "polarisation_of_plasmon_and_onset": "across c", "lowest_plasmon_eV": 14.31, "interband_onset_eV": null, "reflectance_percent": {"450 nm": 39, "550 nm": 45, "633 nm": 51, "650 nm": 52}, "permittivity_at_633_nm": {"ε1": 3.7, "ε2": 20}, "dip_in_reflectance": {"wavelength_nm": 470, "reflectance_percent": 38}, "interband_ε2": {"0.5 eV": 19, "0.75 eV": 12, "1 eV": 14, "1.25 eV": 17, "1.5 eV": 21, "2 eV": 19, "3 eV": 15, "5 eV": 16}, "colour_CIELAB": {"L*": 73, "a*": 3, "b*": 8, "C*": 8}, "sunlight_absorbed_by_an_opaque_piece_percent": 51, "daylight_through_a_10_nm_film_percent": 29, "width_of_hyperbolic_range_eV": 0.0, "absorption_of_a_small_sphere_in_water_um2_per_um3": {"400 to 700 nm": 12, "700 to 1350 nm": 4.7}, "mean_interband_ε2_from_800_to_2500_nm": 16}, "ground_state": {"method": "r²SCAN", "program": "dft", "energy_above_hull_meV_per_atom": 24, "magnetic_order": "none"}, "notes_on_the_results": {"notes": ["The free electrons' plasma energy is 3.61 eV (3.9 across c and 2.8 along c). The plasmon is given for light polarised across c, where the crystal conducts best. That polarisation's ε₁ first rises through zero at 0.88 eV, but with an ε₂ of 15 that is too damped to count as a plasmon. The lowest zero that is sharp, or has little loss, is the plasmon at 14.31 eV.", "Up to 8 eV, the mean ε₂ of the transitions between bands has local peaks of 24 at 1.7 eV and 16 at 5.0 eV. For light polarised across c, the ε₂ of the transitions between bands is already over 1 at 0.3 eV, the lowest energy that is looked at, so no onset is given. A clear window, in which it stays under 1 just above the plasmon, is looked for only where the plasmon lies under 5 eV.", "Between 0.5 and 5 eV, a small sphere of it in water absorbs with its most prominent peak at 2.48 eV, where its cross-section for each volume is 15 μm² per μm³ and ε is 2.4 + 12i for the polarisation that absorbs most. By 5 eV that cross-section has risen further, to 31. The sphere's plasmon needs ε₁ near −3.5 and a small ε₂.", "From 0.67 eV to 0.88 eV, ε₁ is negative for one polarisation and positive for another, and that is the widest of several such stretches. But to count as hyperbolic it has to be larger in size than ε₂ in both, and no such range is 0.05 eV wide. Within that stretch it comes nearest at 0.76 eV, where ε is −9.0 + 15i across c and 7.5 + 13i along c."]}, "run_times": {"this_property": ["r²SCAN single point with independent-particle optics (8 atoms, 490 k-points, 245-point k-mesh for the optics, 127 bands, k·p interpolation between the k-points): 58 s on 4 vCPUs (AMD EPYC)."]}}